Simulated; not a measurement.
{"formula": "Sc2VMoO6", "space_group": "R3", "property": "orbital make-up of the electronic states", "method": {"name": "r²SCAN+U (U = 1 eV on V and 2.7 eV on Mo), with Löwdin's projections of the states", "program": "our DFT code", "known_error": "In our tests on eleven compounds of Cr to Ni, VASP's U, which acts on other orbitals than our DFT code's, gave the d states 1 to 9 points more of the valence edge, in one made the lowest empty state another band's, and moved the d states' centre up by up to 0.4 eV and the anion's p down by up to 0.6 in the five where those were compared, while another choice of orbitals often changes a share by 10 to 60% of itself."}, "notes": ["Our DFT code projects the states on free atoms' orbitals, made orthogonal by Löwdin's method, and our own script averages over energy, so counts and shares are approximate.", "A shell's centre is the mean energy of the middle 80% of its filled states, over all its element's atoms, and its marks are the means around their 10% and 90% points. Its count includes its share of the bonds, so a formally empty shell has one too.", "What a shell has below the lowest energy that is counted, as in the 2s bands of N, O and F, is left out, so its count can be short.", "Energies are from the valence-band top, and states are counted down to −12 eV. A shell may have gaps between its marks, so its centre is a mean and needn't be a level. Weight in a distant band can pull a mark far out, and the centre too.", "The U lowers the filled states of the shell that it acts on and raises the empty ones, so these figures depend on its size.", "The shares of the highest filled and the lowest empty state are means over any states that are degenerate with them. Those within 0.3 eV can differ, since a flatter band nearby can outweigh that state.", "The rest of the states lies in shells that aren't named, such as most elements' outer s, or in no orbital, as between the atoms. Most metals' empty p shells aren't projected on, so their neighbours' counts and shares take in part of that weight.", "The d shell of Sc is wide enough to take in part of the neighbours' states, so its weight in the filled states can be too high.", "The remaining notes are on the crystal's structure and ground state.", "In r²SCAN+U, our DFT code puts Mo₂O₃, of which our lists have no measured sample, 0.2 eV per Mo below a mixture of Mo and MoO₂, with the metal at its fitted energy. VASP, whose U acts on other orbitals, puts it 0.1 eV above. So the energy of a reaction in which trivalent Mo changes its valence is unsure by a few tenths of an eV per Mo, which can bear on the energy above the hull.", "The gap in r²SCAN+U may be too narrow, but a U on Mo or W can also open a gap in a crystal that is really a metal.", "r²SCAN+U can choose the wrong magnetic order, or give one to a crystal that really has none."], "caution": "The crystal's structure or ground state is in some doubt; see the notes after the results.", "structure": {"cell": {"a": 5.271, "c": 14.189}, "sites": [["Sc", "3a", 0, 0, 0], ["Sc", "3a", 0, 0, 0.499], ["V", "3a", 0, 0, 0.7058], ["Mo", "3a", 0, 0, 0.2056], ["O", "9b", -0.002, 0.7056, 0.6094], ["O", "9b", 0.033, 0.3512, 0.7732]], "relaxed_in": "r²SCAN+U (U = 1 eV on V and 2.7 eV on Mo)", "starting_structure": "a calculated one from the Alexandria database"}, "values": {"filled_shells": {"Sc 3d": {"electrons_per_atom": 1.2, "centre_eV": -4.38, "lower_mark_eV": -5.9, "upper_mark_eV": -2.1}, "V 3d": {"electrons_per_atom": 3.1, "centre_eV": -2.14, "lower_mark_eV": -5.5, "upper_mark_eV": 0.0}, "Mo 4d": {"electrons_per_atom": 4.1, "centre_eV": -3.05, "lower_mark_eV": -6.0, "upper_mark_eV": -0.5}, "O 2p": {"electrons_per_atom": 5.0, "centre_eV": -4.02, "lower_mark_eV": -5.7, "upper_mark_eV": -2.4}}, "shares_within_0.3_eV_of_the_valence_band_top_percent": {"V 3d": 66, "O 2p": 21, "Mo 4d": 9, "Sc 3d": 3, "the rest": 2}, "shares_within_0.3_eV_of_the_conduction_band_bottom_percent": {"V 3d": 79, "O 2p": 11, "Sc 3d": 5, "Mo 4d": 3, "the rest": 2}, "shares_of_the_highest_filled_state_percent": {"V 3d": 62, "O 2p": 22, "Mo 4d": 12, "Sc 3d": 2, "the rest": 2}, "shares_of_the_lowest_empty_state_percent": {"V 3d": 78, "O 2p": 11, "Sc 3d": 6, "Mo 4d": 3, "the rest": 2}}, "ground_state": {"method": "r²SCAN+U", "program": "our DFT code", "energy_above_hull_meV_per_atom": 32, "magnetic_order": "antiferromagnetic"}, "notes_on_the_results": {"notes": ["The remaining notes are on the crystal's structure and ground state.", "The electrons with a U may settle in several states, and this is the lowest that a search found in this cell."]}, "run_times": {"this_property": ["Our DFT code, r²SCAN+U single point with density of states (20 atoms, 6×6×6 k-mesh, 12×12×12 k-mesh for the density of states, spin-polarised): 2.4 min on 16 vCPUs (AMD EPYC)."]}}